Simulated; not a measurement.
{"formula": "Ba2GaTaO6", "space_group": "Fm-3m", "property": "Seebeck coefficient against doping and temperature", "of": {"carriers": "electrons"}, "method": {"name": "Boltzmann equation at a constant relaxation time, on HSE06's bands with spin–orbit coupling, as our own script fitted them to its levels and r²SCAN's", "program": "The DFT code and BoltzTraP2 26.3.1", "known_error": "In our only tests with gaps over 1 eV in r²SCAN, on three oxides and TiCoSb, whose gaps reach 2.2 eV, it fell short of all 14 measured coefficients, typically by a third."}, "notes": ["BoltzTraP2 interpolated the bands from 54 k-points that symmetry leaves distinct, and misses further points near the edges by about 1 meV.", "Each mass is that of one parabolic band with as many electrons and the same conductivity or Seebeck coefficient.", "While one sign of carrier conducts, the coefficient depends on how the relaxation time changes with energy, and not on its length. The second set of values has scattering in proportion to the density of states, which in doped crystals missed measurements by more, nearly always falling short, and sometimes had the wrong sign.", "Doping only moves the Fermi level in the static crystal's bands, which is crude at 10²¹ per cm³. Phonon drag and polarons are left out, and whether the crystal can be so doped or so heated isn't calculated.", "The remaining notes are on the crystal's structure and ground state.", "In a wide-gap oxide of Ti, V, Nb, Ta, Mo or W, the gap in r²SCAN is typically 0 to 15% below the measured edge of absorption, by our tests.", "With spin–orbit coupling a gap in r²SCAN is usually too narrow, so it needn't be nearer the real one than the gap without."], "caution": "Some of these results are doubtful; see the notes after them.", "values": {"net_doping_per_cm3": [1e+18, 1e+19, 1e+20, 1e+21], "seebeck_coefficient_microvolt_per_K": {"300 K": [-620, -423, -235, -103], "600 K": [-739, -541, -346, -171], "900 K": [-797, -599, -402, -212]}, "seebeck_coefficient_with_scattering_by_density_of_states_microvolt_per_K": {"300 K": [-541, -345, -161, -38], "600 K": [-650, -452, -258, -95], "900 K": [-717, -519, -322, -142]}, "conductivity_over_relaxation_time_1e18_per_ohm_m_s": {"300 K": [0.019, 0.19, 1.8, 16], "600 K": [0.016, 0.16, 1.5, 14], "900 K": [0.013, 0.13, 1.3, 12]}, "fermi_level_above_the_conduction_band_bottom_eV": {"300 K": [-0.12, -0.06, 0.01, 0.12], "600 K": [-0.31, -0.19, -0.06, 0.08], "900 K": [-0.52, -0.34, -0.16, 0.04]}, "conductivity_mass_in_electron_masses": {"300 K": [1.5, 1.5, 1.6, 1.8], "600 K": [1.8, 1.8, 1.8, 2.0], "900 K": [2.1, 2.1, 2.2, 2.3]}, "seebeck_mass_in_electron_masses": {"300 K": [2.7, 2.7, 2.8, 3.7], "600 K": [3.4, 3.4, 3.4, 3.7], "900 K": [3.5, 3.5, 3.5, 3.6]}, "highest_power_factor_over_relaxation_time_1e10_W_per_m_K2_s": {"300 K": 16, "600 K": 41, "900 K": 55}, "doping_at_that_power_factor_per_cm3": {"300 K": 1e+21, "600 K": 1e+21, "900 K": 1e+21}, "seebeck_coefficient_at_that_power_factor_microvolt_per_K": {"300 K": -103, "600 K": -171, "900 K": -212}, "gap_of_these_bands_eV": 5.43}, "structure": {"cell": {"a": 8.062}, "sites": [["Ba", "8c", 0.25, 0.25, 0.25], ["Ga", "4a", 0, 0, 0], ["Ta", "4b", 0.5, 0.5, 0.5], ["O", "24e", 0.2518, 0, 0]], "relaxed_in": "r²SCAN", "starting_structure": "a calculated one from the Alexandria database"}, "ground_state": {"method": "r²SCAN", "program": "dft", "energy_above_hull_meV_per_atom": 0, "magnetic_order": "none"}, "notes_on_the_results": {"notes": ["The bands are r²SCAN's, corrected by a fit to HSE06's own levels at 52 k-points. Near the edges the fit misses a point that is left out of it by about 3 meV, on average.", "The bands have a gap of 5.43 eV, against a gap of 4.35 eV in r²SCAN with spin–orbit coupling.", "Within 0.3 eV of their bottom, the conduction bands have minima at Γ (one valley, shared by 2 bands).", "The highest power factor is sought among the dopings of 10¹⁷ to 10²¹ per cm³ that give the coefficient the carriers' own sign, and leave the Fermi level within 0.5 eV of the gap. At 300, 600 and 900 K it is still rising at one of those limits."]}, "run_times": {"this_property": ["r²SCAN+SOC single point with band energies, 2 runs (10 atoms, 4×4×4 k-mesh): 12 s (bands at 4 k-points) and 20 s (bands at 20 k-points) on 4 vCPUs (Intel Xeon).", "r²SCAN+SOC single point with band energies (10 atoms, 4×4×4 k-mesh, bands at 54 k-points): 16 s on 16 vCPUs (Intel Xeon).", "Gaussian-process model of a hybrid's correction to the bands, 3 runs: 1 to 2 s each on 4 vCPUs (AMD EPYC), summing to 4 s.", "HSE06+SOC single point with band energies, 2 runs (10 atoms, 3×3×3 k-mesh, light settings): 49 s (bands at 20 k-points) and 79 s (bands at 28 k-points) on 16 vCPUs (Intel Xeon).", "BoltzTraP2, band interpolation and Boltzmann transport (10 atoms, 10 bands, 54 irreducible k-points): 6 s on 4 vCPUs (AMD EPYC).", "BoltzTraP2, band interpolation and search for valleys (10 atoms, 10 bands, 54 irreducible k-points): 3 s on 4 vCPUs (AMD EPYC).", "Together these used 41 vCPU-minutes."]}}